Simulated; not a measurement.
{"formula": "Zr2ON2", "space_group": "P1", "property": "point defect", "of": {"defect": "interstitial O"}, "method": {"name": "HSE06 supercell at one k-point, with the atoms held where r²SCAN left them after a search in PBEsol, and corrected for its size", "program": "VASP 6.6.1, with our DFT code for the band gap and the permittivities, and pydefect 0.10.1 for the correction"}, "notes": ["Charges from +2 to −2 were calculated, in a supercell of 80 atoms whose images lie 10.1 Å apart. There, at one mean-value k-point, away from Γ, VASP relaxed 16 defect structures with PBEsol, and then, with r²SCAN, the best at each charge that the defect held. A relaxation stops, often at its first step in the second functional, once it is predicted to gain under 4 meV more in the first or 8 meV in the second, and that gain is counted. One that runs out of steps may have up to 50 meV left. The size correction (after Kumagai and Oba) uses a static permittivity of 26 to 30 by axis.", "Only its likeliest places were calculated, so a lower one may have been missed. Only the nearest neighbours are listed, so longer bonds may be left out.", "The remaining notes are on the crystal's structure and ground state.", "The gap in r²SCAN is typically 20 to 30% too narrow, by our tests."], "caution": "Some of these results are doubtful; see the notes after them.", "structure": {"cell": {"a": 8.784, "b": 8.788, "c": 8.79, "alpha": 109.63, "beta": 109.41, "gamma": 109.35}, "sites": [["Zr", "1a", 0, 0, 0], ["Zr", "1a", 0.0012, 0.4944, 0.5106], ["Zr", "1a", 0.0302, 0.2719, 0.8198], ["Zr", "1a", 0.21, 0.2385, 0.5383], ["Zr", "1a", 0.2387, 0.0142, 0.7858], ["Zr", "1a", 0.2442, 0.5279, 0.2992], ["Zr", "1a", 0.2882, 0.8159, 0.0389], ["Zr", "1a", 0.4627, 0.7696, 0.749], ["Zr", "1a", 0.4892, 0.0564, 0.5672], ["Zr", "1a", 0.5119, 0.5708, 0.0764], ["Zr", "1a", 0.529, 0.2729, 0.3287], ["Zr", "1a", 0.7157, 0.7443, 0.5426], ["Zr", "1a", 0.7391, 0.5291, 0.7797], ["Zr", "1a", 0.7413, 0.0186, 0.2923], ["Zr", "1a", 0.7876, 0.3154, 0.0439], ["Zr", "1a", 0.9616, 0.7697, 0.2564], ["O", "1a", 0.0242, 0.7512, 0.0315], ["O", "1a", 0.2342, 0.5567, 0.0456], ["O", "1a", 0.2908, 0.3005, 0.824], ["O", "1a", 0.4725, 0.4809, 0.2714], ["O", "1a", 0.5227, 0.0641, 0.8366], ["O", "1a", 0.7342, 0.2477, 0.2363], ["O", "1a", 0.7813, 0.2852, 0.7797], ["O", "1a", 0.9894, 0.0372, 0.2551], ["N", "1a", 0.0071, 0.2542, 0.0601], ["N", "1a", 0.0186, 0.5684, 0.2999], ["N", "1a", 0.2052, 0.7559, 0.7557], ["N", "1a", 0.2159, 0.9833, 0.5178], ["N", "1a", 0.2618, 0.49, 0.5256], ["N", "1a", 0.2816, 0.0721, 0.0606], ["N", "1a", 0.4769, 0.3012, 0.5524], ["N", "1a", 0.4851, 0.7976, 0.5154], ["N", "1a", 0.5129, 0.0191, 0.324], ["N", "1a", 0.5205, 0.7866, 0.0185], ["N", "1a", 0.7003, 0.5104, 0.012], ["N", "1a", 0.72, 0.7672, 0.8053], ["N", "1a", 0.7611, 0.7989, 0.3323], ["N", "1a", 0.7878, 0.5335, 0.556], ["N", "1a", 0.974, 0.2637, 0.5613], ["N", "1a", 0.9777, 0.9957, 0.742]], "relaxed_in": "r²SCAN", "starting_structure": "a calculated one from the Materials Project"}, "values": {"host_band_gap_eV": 2.65, "stable_charges": [0, -2], "further_charges_may_be_stable": true, "transition_levels": [{"charges": "0/-2", "above_valence_band_eV": 0.69, "below_conduction_band_eV": 1.96}]}, "ground_state": {"method": "r²SCAN", "program": "our DFT code", "energy_above_hull_meV_per_atom": 0, "magnetic_order": "none"}, "notes_on_the_results": {"notes": ["VASP then ran HSE06 on three of the defect's structures and on the perfect cell, with the atoms held. Those are the states that were stable in r²SCAN or might become so, and the hybrid hasn't tested any other charge. The valence-band top is the perfect cell's highest level, moved by r²SCAN's step from its k-point to the true top, and the gap of 2.6 eV is HSE06's by our DFT code.", "As the Fermi level rises through the gap, the defect's charge goes from 0 to −2. (0/−2) lies 0.69 eV above the valence-band top and 1.96 eV below the conduction-band bottom. It takes more than one electron at once (negative U), and there the charge −1 lies 0.33 eV higher. No positive state was found to be stable in the gap.", "Counting from the valence-band top, the study from r²SCAN's energies, in the same gap, has (0/−2) at 0.57 eV.", "At a charge of −2, it has 4 Zr at 2.15 to 2.19 Å, 3 O at 2.44 to 2.53 Å and 3 N at 2.52 to 2.60 Å. At a charge of 0, it has 1 N at 1.45 Å.", "At a charge of +1, r²SCAN's own state would be stable. It is left out, since this method can't put a further hole's energy on the same footing as the trapped first one's, so the defect may well turn positive.", "HSE06 often makes so wide a gap too narrow, by a few tenths of an eV or, in the widest, by over 2 eV, so levels may lie further from one edge or both than is given, and one just inside the true gap may be missed.", "Another form of this crystal is 2 meV per atom lower, so this one may be unstable to a distortion that this supercell can't hold."], "on_the_method": {"known_error": "This sort of defect wasn't checked systematically, but donors' levels deeper than 0.1 eV were 0.3 eV from measured ones on average, and anion vacancies' 0.5 eV."}}, "run_times": {"this_property": ["Our DFT code, r²SCAN single point (40 atoms, 3×3×3 k-mesh): 23 s on 16 vCPUs (Intel Xeon).", "Our DFT code, HSE06 single point with band energies (40 atoms, 3×3×3 k-mesh, bands at 2 k-points): 7.7 min on 32 vCPUs (Intel Xeon).", "Our DFT code, r²SCAN single point with band energies (40 atoms, 48 k-points, bands at 4 k-points): 19 s on 16 vCPUs (Intel Xeon).", "Our DFT code, r²SCAN DFPT Γ-point phonons, permittivity and Born charges with their ground state (40 atoms, 3×3×3 k-mesh, further k-points of its own for the field's response): 8.4 min on 16 vCPUs (Intel Xeon).", "pydefect, finite-size charge corrections, 24 runs: 2 to 6 s each on 4 vCPUs, summing to 67 s.", "Its runs, timed or not, include those on the perfect crystal, and the semilocal search for the defect's structures."]}}